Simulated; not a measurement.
{"formula": "Mo0.75Ru0.25S2", "space_group": "R3m", "property": "random alloy", "of": {"alloy": "Mo1-xRuxS2", "x": 0.25}, "method": {"name": "r²SCAN+rVV10 on a special quasirandom cell of 60 atoms, at 0 K and without the entropy of mixing; the gap is HSE06's without spin–orbit coupling, from that cell's highest filled level to its lowest empty one", "program": "The DFT code, and icet 4.0 for the arrangement", "known_error": "In our tests on 13 compounds of Ru, Rh or Os without moments, to which it gave under 2.3 eV, HSE06's gap was always wider than the measured one, by 0.35 eV on average."}, "notes": ["The gap is that of one small arrangement, whose outermost levels may lie on a few atoms, so it can differ in a larger cell.", "The distances are means over each shared site's 6 nearest atoms.", "The formation energy is relative to bcc Mo, hcp Ru and orthorhombic S₈."], "values": {"band_gap_eV": 0.64, "mixing_energy_meV_per_atom": 21.3, "interaction_parameter_eV_per_shared_site": 0.341, "formation_energy_eV_per_atom": -0.776, "density_g_per_cm3": 4.94, "volume_Å3_per_atom": 18.07, "volume_above_vegards_law_percent": 0.9, "mean_nearest_neighbour_distances_Å": {"Mo–S": 2.41, "Ru–S": 2.38}}, "structure": {"cell": {"a": 3.197, "c": 18.375}, "sites": [[{"Mo": 0.75, "Ru": 0.25}, "3a", 0, 0, 0], ["S", "3a", 0, 0, 0.2504], ["S", "3a", 0, 0, 0.4164]], "relaxed_in": "r²SCAN+rVV10", "starting_structure": "one between the relaxed MoS2 and RuS2, both begun in the structure of MoS2, which is a measured one from the Crystallography Open Database"}, "ground_state": {"method": "r²SCAN+rVV10", "program": "dft", "energy_above_hull_meV_per_atom": 153}, "notes_on_the_results": {"notes": ["By a learned potential, RuS2 would distort in this structure and gain 52 meV per atom. Its energy and volume leave that out, while the alloy's cell was free to distort, so the mixing energy may be too low, and the departure from Vegard's law may be the distortion's.", "Among measured and predicted phases the hull is of MoS2 (P6_3/mmc) and RuS2 (Pa-3), and lies 132 meV per atom below the end members in this structure, from which the mixing energy is taken.", "Neither end member was found to have moments, and the cell was calculated without spin. Another cell, which was started with parallel spins on Ru, gave a mixing energy of 22.6 meV per atom, at x = 0.25.", "The structure is the supercell's average, in MoS2's symmetry, and the atoms lie up to 0.35 Å from its sites. A learned potential took the relaxation's first steps, and DFT finished it."]}, "run_times": {"this_property": ["r²SCAN+rVV10 single point (3 atoms, 196 k-points, spin-polarised): 3 s on 4 vCPUs (AMD EPYC).", "r²SCAN+rVV10 relaxation, 2 runs (3 atoms): 4 s (196 k-points, 8 steps) and 4 s (722 k-points, 3 steps) on 4 vCPUs (AMD EPYC).", "r²SCAN+rVV10 single point with band energies, 2 runs (3 atoms, 196 k-points): 3 s (bands at 38 k-points) and 4 s (bands at 151 k-points) on 4 vCPUs (AMD EPYC).", "The learned potential PET-MAD, first guess at the structure, which DFT may not use (3 atoms): 15 s on 4 vCPUs (AMD EPYC).", "r²SCAN+rVV10 single point, 9 runs: from 5 s (3 atoms, 784 k-points, light settings) to 29 s (3 atoms, 2,000 k-points) on 4 vCPUs (Intel Xeon), summing to 2.0 min.", "r²SCAN+rVV10 single point, 4 runs: from 4 s (6 atoms, 392 k-points, spin-polarised, light settings) to 10 min (60 atoms, 100 k-points, spin-polarised) on 16 vCPUs, summing to 15 min.", "r²SCAN+rVV10 relaxation, 5 runs: from 6 s (3 atoms, 864 k-points, spin-polarised, 8 steps) to 11 min (60 atoms, 48 k-points, spin-polarised, 4 steps) on 16 vCPUs, summing to 13 min.", "r²SCAN+rVV10 relaxation, 5 runs (3 atoms): from 8 s (256 k-points, spin-polarised, 3 steps) to 18 s (338 k-points, spin-polarised, 7 steps) on 4 vCPUs (Intel Xeon), summing to 60 s.", "r²SCAN+rVV10 single point with band energies (3 atoms, 864 k-points, bands at 396 k-points): 19 s on 4 vCPUs (Intel Xeon).", "r²SCAN+rVV10 single point with band energies, 2 runs (60 atoms, 3×3×3 k-mesh): 50 s (bands at 46 k-points) and 5.5 min (bands at 120 k-points) on 16 vCPUs.", "The learned potential PET-OMat, relaxations of the shaken end members, with the choice of their supercell (60 atoms): 1.9 min on 4 vCPUs (AMD EPYC).", "icet and the learned potential PET-OMat, search for a special quasirandom structure, and its relaxation to start DFT from (60 atoms): 43 s on 4 vCPUs (AMD EPYC).", "r²SCAN+rVV10 relaxation, unconverged, 2 runs (60 atoms, 48 k-points): 6.2 min (7 steps) and 15 min (spin-polarised, 6 steps) on 16 vCPUs (Intel Xeon).", "HSE06 single point with band energies, 2 runs (60 atoms, 8 k-points): 65 s (bands at 2 k-points) and 4.8 min (bands at 7 k-points) on 32 vCPUs.", "HSE06 single point (60 atoms, 8 k-points): 40 s on 32 vCPUs (AMD EPYC).", "Together these used 19 vCPU-hours.", "Its runs, timed or not, include those on its pure end members."]}}